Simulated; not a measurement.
{"material": "amorphous Hf₀.₅Sc₀.₅O₁.₅N₀.₁₇ on monolayer MoTe₂", "family": "amorphous insulators on monolayer channels", "design": {"channel": "MoTe2", "host": "Hf", "guest": "Sc", "share": 0.5, "nitrogen": 0.1}, "what": "one periodic stack of amorphous Hf₀.₅Sc₀.₅O₁.₅N₀.₁₇ and monolayer MoTe₂, with two interfaces", "formula": "Hf27Mo12Sc27H8N9O85Te24", "method": "A stack is periodic, with one perfect trigonal prismatic sheet of 12 formula units between the two faces of a film of the insulator. The film was melted and quenched alone by the learned potential PET-MAD, with every mass set to 25 u, and four hydrogens on each face, which extra anions balance (two H₂O in an oxide). Restraints kept it within 21 Å, the anions apart, and each hydrogen on an anion near its face. That potential, with D3's dispersion, laid the sheet on the film and set the stack's height. Then r²SCAN+rVV10 relaxed its atoms for up to about eight steps at Γ, and r²SCAN at one other k-point lined up the sheet and the film's middle by the potentials at their atoms. The insulator's edges are medians over 6 cells of the glass alone, which PET-MAD quenched and r²SCAN relaxed. They are from PBE0 with 1/ε∞ of exact exchange, in one snapshot of PET-MAD's zero-point and 300 K vibrations. The sheet is cut from the 2H crystal, as r²SCAN+rVV10 relaxes that. Its edges are the free sheet's in HSE06, each moved as spin–orbit coupling moves r²SCAN's. The code is our DFT code, but for the crystal, the spin–orbit shifts and the glass's ε∞, which are VASP's.", "check_against_measurements": {"summary": "This method failed its check, against 20 barriers for holes by photoemission on MoS₂ and WS₂ of one or more layers. A change of insulator was 1.31 eV off (root mean square), where 0.5 was allowed and predicting no change gives 1.28. The values were 1.0 eV off, and the worst, one each of TiO₂ and ZnO, 2.5 eV. Three changes of channel on silica were 0.95 eV off, against 0.57. Six conduction edges by internal photoemission were from 0.4 eV too low to 1.4 eV too high. These figures are from before hydrogen was tethered to the anions in the melt. The channel's gap, which the barrier for electrons subtracts, is unchecked, as are the density, the permittivity and the bonds.", "properties": {}}, "caveats": ["The barriers rest on the dipoles of the film's faces, which the potential and the assumed amount of hydrogen set, and the standard errors leave that out. The potential feels no long-range field, and nothing keeps a film unpolarised. So a stack's barriers are for the film's middle, between faces whose own can differ by 2 eV. An insulator that is grown on a sheet may meet it quite differently, and its screening of the sheet's gap isn't included.", "A stack has a gap if r²SCAN gives it over 0.3 eV at its one k-point. The others are averaged in, and the mean is unsound if they are the majority.", "By our own rule, a cell is partly crystallised if its cations' strongest Bragg peak is over half a perfect crystal's. Glassy ones have 0.15 to 0.4 of it, and some lie between.", "The hybrid's gaps of these glasses can miss those of real films by about 2 eV either way. Silica's is 9.9 eV against a measured 8.9 (Afanas'ev and Stesmans, 2000).", "The quick quench leaves defects in some films, such as molecules of water, or silicon with under four anions."], "this_stack": {"electron_barrier_ev": 1.983, "hole_barrier_ev": 1.7, "r2scan_gap_at_one_k_point_ev": 1.502}, "mean_of_all_stacks": {"electron_barrier_ev": 1.89, "hole_barrier_ev": 1.794, "percent_with_a_gap": 100.0}, "partly_crystallised": false, "strongest_bragg_peak_of_the_cations": 0.201, "closest_pair_across_without_hydrogen": {"atoms": "Te–O", "angstrom": 2.86}, "hydrogens_on_no_anion": 0, "oxygens_with_two_or_more_hydrogens": 1, "quench_ps": 14.1, "structure_from_learned_potential": {"lattice_angstrom": [[12.271, 0.0, 0.0], [-6.135, 10.627, 0.0], [0.0, 0.0, 23.523]], "sites_fractional": [["Mo", 0.1504, 0.6319, 0.0824], ["Te", 0.8165, 0.2997, 0.0057], ["Te", 0.8174, 0.2993, 0.1583], ["Mo", 0.3173, 0.9657, 0.082], ["Te", 0.9846, 0.6327, 0.0058], ["Te", 0.9846, 0.6298, 0.1601], ["Mo", 0.1484, 0.1296, 0.0807], ["Te", 0.8176, 0.796, 0.0117], ["Te", 0.8161, 0.798, 0.1583], ["Mo", 0.3159, 0.4635, 0.0822], ["Te", 0.9818, 0.1312, 0.0046], ["Te", 0.9836, 0.1325, 0.1578], ["Mo", 0.4851, 0.7991, 0.0816], ["Te", 0.1503, 0.4654, 0.0055], ["Te", 0.1506, 0.4635, 0.158], ["Mo", 0.4849, 0.2986, 0.0803], ["Te", 0.1494, 0.9622, 0.0054], ["Te", 0.1523, 0.9672, 0.159], ["Mo", 0.6458, 0.6268, 0.0831], ["Te", 0.3157, 0.2977, 0.0049], ["Te", 0.3172, 0.2951, 0.1558], ["Mo", 0.8164, 0.9678, 0.0824], ["Te", 0.4812, 0.6292, 0.0065], ["Te", 0.4822, 0.6316, 0.1583], ["Mo", 0.6506, 0.1333, 0.0822], ["Te", 0.3177, 0.7984, 0.0058], ["Te", 0.3192, 0.7995, 0.1579], ["Mo", 0.8169, 0.4667, 0.0822], ["Te", 0.4838, 0.1308, 0.0048], ["Te", 0.4837, 0.133, 0.1577], ["Mo", 0.9881, 0.7976, 0.0841], ["Te", 0.6512, 0.4667, 0.0038], ["Te", 0.6479, 0.4623, 0.159], ["Mo", 0.9832, 0.2986, 0.0815], ["Te", 0.6508, 0.9676, 0.0058], ["Te", 0.6502, 0.9661, 0.1584], ["O", 0.5914, 0.3026, 0.7108], ["O", 0.2694, 0.3411, 0.6217], ["O", 0.7525, 0.5361, 0.6278], ["Hf", 0.658, 0.4319, 0.4945], ["O", 0.3069, 0.4151, 0.3723], ["Hf", 0.6536, 0.8501, 0.3792], ["O", 0.4392, 0.3595, 0.8086], ["N", 0.0356, 0.2665, 0.7198], ["O", 0.6179, 0.1933, 0.6191], ["O", 0.8672, 0.7846, 0.7263], ["Sc", 0.3788, 0.8472, 0.5935], ["O", 0.8033, 0.6213, 0.8426], ["O", 0.7773, 0.1264, 0.5332], ["O", 0.0476, 0.1025, 0.621], ["Hf", 0.4386, 0.9174, 0.469], ["N", 0.4007, 0.5116, 0.7238], ["O", 0.5312, 0.9753, 0.5481], ["Sc", 0.2118, 0.6456, 0.799], ["O", 0.0041, 0.3038, 0.588], ["O", 0.1619, 0.0836, 0.8275], ["O", 0.7606, 0.8176, 0.3147], ["Hf", 0.3746, 0.7544, 0.3415], ["Hf", 0.7602, 0.7477, 0.882], ["Sc", 0.8974, 0.6109, 0.5731], ["Sc", 0.4634, 0.6618, 0.666], ["Hf", 0.5098, 0.6959, 0.5002], ["Sc", 0.9338, 0.9046, 0.6594], ["N", 0.7592, 0.8424, 0.8139], ["Sc", 0.652, 0.6129, 0.5919], ["O", 0.3389, 0.7526, 0.4217], ["Hf", 0.471, 0.1266, 0.6733], ["O", 0.2343, 0.0963, 0.5756], ["O", 0.3472, 0.9884, 0.42], ["Hf", 0.1975, 0.3683, 0.4477], ["O", 0.2434, 0.1333, 0.4161], ["O", 0.9538, 0.4927, 0.6147], ["O", 0.8378, 0.2739, 0.6836], ["O", 0.6175, 0.3003, 0.8382], ["Hf", 0.1595, 0.9241, 0.4278], ["O", 0.2343, 0.7823, 0.299], ["O", 0.766, 0.6161, 0.5184], ["O", 0.3472, 0.6321, 0.8396], ["Sc", 0.0942, 0.1889, 0.7855], ["Hf", 0.6438, 0.3896, 0.3543], ["O", 0.1262, 0.7494, 0.4243], ["O", 0.5779, 0.936, 0.8282], ["O", 0.4917, 0.2263, 0.5128], ["O", 0.3725, 0.7328, 0.5255], ["Sc", 0.9315, 0.6211, 0.7802], ["O", 0.5861, 0.1067, 0.4493], ["N", 0.2612, 0.2601, 0.7342], ["O", 0.6428, 0.5253, 0.7492], ["O", 0.7125, 0.0049, 0.7319], ["O", 0.5369, 0.7483, 0.7534], ["Sc", 0.1843, 0.8646, 0.7284], ["O", 0.757, 0.303, 0.335], ["Hf", 0.1995, 0.1271, 0.6695], ["Sc", 0.536, 0.7605, 0.8497], ["Sc", 0.908, 0.7931, 0.3449], ["O", 0.9992, 0.5822, 0.5059], ["Hf", 0.1123, 0.5934, 0.656], ["O", 0.3977, 0.5294, 0.4657], ["O", 0.0175, 0.405, 0.2897], ["O", 0.8316, 0.9354, 0.4161], ["N", 0.1535, 0.4761, 0.4995], ["O", 0.5291, 0.3888, 0.4249], ["Sc", 0.7553, 0.3799, 0.6564], ["Sc", 0.4707, 0.3854, 0.7171], ["O", 0.465, 0.6024, 0.5805], ["O", 0.3393, 0.4478, 0.2553], ["O", 0.1214, 0.9303, 0.6604], ["Hf", 0.9243, 0.1817, 0.6514], ["Hf", 0.9586, 0.395, 0.5285], ["Hf", 0.19, 0.4036, 0.3041], ["O", 0.3466, 0.9787, 0.6258], ["O", 0.0354, 0.0308, 0.7259], ["O", 0.3079, 0.065, 0.7285], ["O", 0.089, 0.9424, 0.5017], ["O", 0.7937, 0.1217, 0.3791], ["O", 0.9636, 0.7952, 0.5883], ["O", 0.1782, 0.7403, 0.6048], ["O", 0.0718, 0.9492, 0.3573], ["O", 0.2622, 0.3077, 0.516], ["O", 0.9108, 0.76, 0.4257], ["O", 0.6379, 0.6964, 0.4336], ["Hf", 0.4942, 0.5412, 0.3844], ["O", 0.5346, 0.076, 0.7412], ["Sc", 0.9745, 0.9202, 0.7985], ["Sc", 0.6275, 0.4637, 0.8297], ["O", 0.8311, 0.4376, 0.7426], ["Sc", 0.3796, 0.4904, 0.8111], ["N", 0.5172, 0.2057, 0.3518], ["Hf", 0.6227, 0.1234, 0.3656], ["O", 0.0689, 0.8177, 0.7947], ["O", 0.9424, 0.0753, 0.8288], ["Sc", 0.0999, 0.1264, 0.3756], ["O", 0.3146, 0.8079, 0.7514], ["N", 0.5002, 0.6938, 0.3451], ["Hf", 0.3821, 0.2773, 0.5633], ["O", 0.2753, 0.8729, 0.5169], ["Hf", 0.1615, 0.9006, 0.5772], ["O", 0.0775, 0.3031, 0.3725], ["O", 0.5681, 0.6032, 0.8425], ["O", 0.0212, 0.533, 0.8121], ["O", 0.2574, 0.5561, 0.6352], ["O", 0.1352, 0.2037, 0.2937], ["O", 0.7621, 0.466, 0.4208], ["O", 0.4828, 0.8363, 0.6567], ["Hf", 0.922, 0.3263, 0.366], ["O", 0.9506, 0.8739, 0.8891], ["O", 0.8227, 0.2254, 0.8054], ["O", 0.6441, 0.6993, 0.6634], ["Sc", 0.3234, 0.1703, 0.7972], ["O", 0.5405, 0.4428, 0.5558], ["Sc", 0.0811, 0.1005, 0.5323], ["Sc", 0.2779, 0.4732, 0.564], ["O", 0.1909, 0.7613, 0.8665], ["Sc", 0.719, 0.9527, 0.569], ["Hf", 0.2225, 0.3987, 0.6939], ["O", 0.8136, 0.9889, 0.6374], ["O", 0.6411, 0.7908, 0.9181], ["Sc", 0.1914, 0.6667, 0.4834], ["O", 0.5886, 0.5046, 0.3238], ["O", 0.6776, 0.7739, 0.5441], ["Hf", 0.7685, 0.0302, 0.8084], ["Hf", 0.683, 0.7037, 0.7479], ["O", 0.1439, 0.5117, 0.7293], ["Hf", 0.8668, 0.1036, 0.459], ["Hf", 0.6407, 0.1768, 0.5362], ["O", 0.8791, 0.9855, 0.5233], ["Hf", 0.9535, 0.37, 0.758], ["O", 0.5856, 0.8733, 0.458], ["Sc", 0.0695, 0.5938, 0.3108], ["O", 0.0115, 0.5085, 0.3863], ["Hf", 0.5174, 0.9019, 0.7403], ["Sc", 0.6723, 0.2486, 0.775], ["O", 0.942, 0.6546, 0.3288], ["O", 0.2349, 0.5843, 0.3193], ["Sc", 0.9421, 0.6121, 0.4224], ["O", 0.9083, 0.2963, 0.4548], ["O", 0.5432, 0.9358, 0.3468], ["O", 0.1861, 0.3651, 0.83], ["O", 0.4045, 0.2454, 0.6469], ["N", 0.7643, 0.3669, 0.534], ["Sc", 0.4222, 0.1827, 0.4243], ["N", 0.0535, 0.1731, 0.4576], ["Sc", 0.8205, 0.8098, 0.4818], ["O", 0.0584, 0.6776, 0.7111], ["H", 0.4188, 0.46, 0.2685], ["H", 0.2294, 0.8596, 0.2963], ["H", 0.7003, 0.7556, 0.2889], ["H", 0.1764, 0.1803, 0.2653], ["H", 0.9836, 0.9585, 0.903], ["H", 0.1566, 0.3754, 0.8664], ["H", 0.144, 0.7995, 0.8475], ["H", 0.2572, 0.8241, 0.8897]]}, "structure_after_r2scan": {"lattice_angstrom": [[12.271, 0.0, 0.0], [-6.135, 10.627, 0.0], [0.0, 0.0, 23.523]], "sites_fractional": [["Mo", 0.158, 0.5821, 0.0926], ["Te", 0.8221, 0.2478, 0.0161], ["Te", 0.8242, 0.2474, 0.171], ["Mo", 0.3246, 0.9144, 0.0931], ["Te", 0.9909, 0.58, 0.0159], ["Te", 0.9928, 0.5822, 0.1696], ["Mo", 0.156, 0.0801, 0.0917], ["Te", 0.8217, 0.7442, 0.0167], ["Te", 0.8232, 0.7469, 0.1681], ["Mo", 0.3262, 0.4146, 0.0923], ["Te", 0.9895, 0.0808, 0.0154], ["Te", 0.9878, 0.0782, 0.1682], ["Mo", 0.4928, 0.7477, 0.0909], ["Te", 0.157, 0.4138, 0.0165], ["Te", 0.1566, 0.4119, 0.1665], ["Mo", 0.4898, 0.2452, 0.0932], ["Te", 0.1581, 0.9136, 0.0158], ["Te", 0.1567, 0.9148, 0.1689], ["Mo", 0.6554, 0.5788, 0.0922], ["Te", 0.3249, 0.247, 0.0158], ["Te", 0.3229, 0.2463, 0.1686], ["Mo", 0.8225, 0.9138, 0.0914], ["Te", 0.4902, 0.5796, 0.0145], ["Te", 0.4924, 0.5827, 0.1685], ["Mo", 0.657, 0.0837, 0.0941], ["Te", 0.3248, 0.7484, 0.0156], ["Te", 0.3282, 0.7478, 0.1685], ["Mo", 0.8257, 0.4142, 0.0937], ["Te", 0.4905, 0.0804, 0.0165], ["Te", 0.4893, 0.0802, 0.1709], ["Mo", 0.9913, 0.7467, 0.0924], ["Te", 0.6574, 0.4117, 0.0168], ["Te", 0.6568, 0.4135, 0.1697], ["Mo", 0.9868, 0.245, 0.0922], ["Te", 0.6574, 0.9198, 0.0162], ["Te", 0.6572, 0.9139, 0.1687], ["O", 0.5949, 0.3151, 0.7006], ["O", 0.298, 0.3856, 0.6155], ["O", 0.7467, 0.5417, 0.6233], ["Hf", 0.6462, 0.4366, 0.4935], ["O", 0.2958, 0.4296, 0.3758], ["Hf", 0.6465, 0.8639, 0.3757], ["O", 0.4539, 0.386, 0.7971], ["N", 0.0338, 0.285, 0.7268], ["O", 0.613, 0.1867, 0.6146], ["O", 0.8755, 0.7703, 0.7292], ["Sc", 0.3727, 0.8534, 0.5916], ["O", 0.804, 0.633, 0.8386], ["O", 0.7329, 0.0932, 0.5317], ["O", 0.0667, 0.1606, 0.6249], ["Hf", 0.4224, 0.925, 0.4616], ["N", 0.403, 0.5338, 0.7175], ["O", 0.4775, 0.9957, 0.5396], ["Sc", 0.2282, 0.6678, 0.7905], ["O", 0.9431, 0.285, 0.5913], ["O", 0.1934, 0.1147, 0.8274], ["O", 0.7543, 0.826, 0.314], ["Hf", 0.362, 0.7596, 0.3353], ["Hf", 0.77, 0.7632, 0.8764], ["Sc", 0.892, 0.6186, 0.5696], ["Sc", 0.4752, 0.6847, 0.6616], ["Hf", 0.5133, 0.7184, 0.4957], ["Sc", 0.9314, 0.8913, 0.666], ["N", 0.778, 0.8677, 0.8092], ["Sc", 0.6533, 0.6268, 0.5868], ["O", 0.3196, 0.7563, 0.4151], ["Hf", 0.4671, 0.1376, 0.6673], ["O", 0.2215, 0.1018, 0.5721], ["O", 0.3386, 0.0009, 0.413], ["Hf", 0.1807, 0.374, 0.4486], ["O", 0.2263, 0.137, 0.4192], ["O", 0.9514, 0.5046, 0.6115], ["O", 0.8372, 0.3124, 0.6946], ["O", 0.5657, 0.2673, 0.821], ["Hf", 0.1532, 0.9286, 0.4296], ["O", 0.2134, 0.7821, 0.2956], ["O", 0.761, 0.623, 0.5154], ["O", 0.3687, 0.6625, 0.8307], ["Sc", 0.1195, 0.2214, 0.7886], ["Hf", 0.6367, 0.4021, 0.3519], ["O", 0.1053, 0.7516, 0.4158], ["O", 0.6051, 0.9654, 0.8162], ["O", 0.4837, 0.241, 0.5089], ["O", 0.3659, 0.7502, 0.52], ["Sc", 0.9419, 0.652, 0.7785], ["O", 0.5746, 0.1173, 0.443], ["N", 0.264, 0.283, 0.7269], ["O", 0.6432, 0.5369, 0.7356], ["O", 0.7502, 0.0592, 0.7216], ["O", 0.5574, 0.7764, 0.7441], ["Sc", 0.2034, 0.8869, 0.7211], ["O", 0.7467, 0.3091, 0.3332], ["Hf", 0.193, 0.1367, 0.6699], ["Sc", 0.5562, 0.7877, 0.8417], ["Sc", 0.8973, 0.7894, 0.3397], ["O", 0.9856, 0.5881, 0.5017], ["Hf", 0.1118, 0.6062, 0.6516], ["O", 0.3876, 0.5468, 0.4697], ["O", 0.004, 0.4018, 0.2908], ["O", 0.8246, 0.9452, 0.4186], ["N", 0.1394, 0.4826, 0.5022], ["O", 0.5208, 0.4035, 0.4226], ["Sc", 0.7444, 0.3764, 0.6387], ["Sc", 0.4684, 0.4013, 0.7061], ["O", 0.4781, 0.6367, 0.5775], ["O", 0.334, 0.4332, 0.2623], ["O", 0.1177, 0.9395, 0.6592], ["Hf", 0.9126, 0.1841, 0.6641], ["Hf", 0.9465, 0.4003, 0.5295], ["Hf", 0.1805, 0.4024, 0.3057], ["O", 0.3322, 0.9764, 0.6293], ["O", 0.0409, 0.0424, 0.7284], ["O", 0.3172, 0.0837, 0.7288], ["O", 0.0564, 0.9399, 0.4986], ["O", 0.7759, 0.1201, 0.3782], ["O", 0.9541, 0.8013, 0.5893], ["O", 0.1706, 0.7503, 0.5984], ["O", 0.0559, 0.9466, 0.3602], ["O", 0.2497, 0.3158, 0.5138], ["O", 0.8766, 0.7463, 0.4189], ["O", 0.6239, 0.7076, 0.4301], ["Hf", 0.4855, 0.5541, 0.3833], ["O", 0.5403, 0.0887, 0.7311], ["Sc", 0.0147, 0.9595, 0.8071], ["Sc", 0.6507, 0.4641, 0.8092], ["O", 0.8096, 0.4519, 0.7711], ["Sc", 0.3978, 0.5172, 0.8049], ["N", 0.5063, 0.2203, 0.3479], ["Hf", 0.6077, 0.1308, 0.3597], ["O", 0.0935, 0.8461, 0.7928], ["O", 0.9661, 0.103, 0.8319], ["Sc", 0.0751, 0.1199, 0.3805], ["O", 0.3384, 0.827, 0.7387], ["N", 0.4927, 0.7064, 0.3424], ["Hf", 0.3719, 0.2899, 0.5602], ["O", 0.2373, 0.8735, 0.5044], ["Hf", 0.1482, 0.9074, 0.5734], ["O", 0.0643, 0.3057, 0.3739], ["O", 0.5861, 0.6321, 0.8262], ["O", 0.0411, 0.5648, 0.8096], ["O", 0.2655, 0.5868, 0.6295], ["O", 0.1253, 0.202, 0.2993], ["O", 0.7487, 0.4566, 0.4214], ["O", 0.5165, 0.8713, 0.6438], ["Hf", 0.9073, 0.3255, 0.3667], ["O", 0.9573, 0.889, 0.8936], ["O", 0.8287, 0.243, 0.809], ["O", 0.6603, 0.7219, 0.6588], ["Sc", 0.3655, 0.1965, 0.7991], ["O", 0.5308, 0.4556, 0.5538], ["Sc", 0.0718, 0.1179, 0.5345], ["Sc", 0.2943, 0.5069, 0.5568], ["O", 0.2282, 0.7966, 0.8573], ["Sc", 0.73, 0.9505, 0.5793], ["Hf", 0.2249, 0.415, 0.6882], ["O", 0.8394, 0.9885, 0.6431], ["O", 0.64, 0.7853, 0.914], ["Sc", 0.1751, 0.6739, 0.4776], ["O", 0.5804, 0.5184, 0.3228], ["O", 0.6855, 0.789, 0.5378], ["Hf", 0.7974, 0.0581, 0.8011], ["Hf", 0.6908, 0.7152, 0.7453], ["O", 0.147, 0.5271, 0.7242], ["Hf", 0.8457, 0.1035, 0.462], ["Hf", 0.6271, 0.1767, 0.5299], ["O", 0.8802, 0.0012, 0.5276], ["Hf", 0.9556, 0.3947, 0.7639], ["O", 0.5722, 0.8878, 0.4522], ["Sc", 0.0566, 0.5899, 0.3099], ["O", 0.0034, 0.5084, 0.3873], ["Hf", 0.5369, 0.9262, 0.7303], ["Sc", 0.6778, 0.253, 0.766], ["O", 0.9204, 0.6419, 0.3256], ["O", 0.2267, 0.5864, 0.3119], ["Sc", 0.9244, 0.6103, 0.4189], ["O", 0.8819, 0.2926, 0.4576], ["O", 0.5272, 0.9428, 0.3414], ["O", 0.2122, 0.3932, 0.8328], ["O", 0.3948, 0.2495, 0.6417], ["N", 0.7503, 0.3717, 0.5381], ["Sc", 0.4096, 0.1957, 0.4209], ["N", 0.0361, 0.1821, 0.4602], ["Sc", 0.8371, 0.8295, 0.4823], ["O", 0.0712, 0.6962, 0.7093], ["H", 0.4136, 0.4458, 0.2765], ["H", 0.2027, 0.854, 0.301], ["H", 0.6904, 0.761, 0.2901], ["H", 0.1766, 0.1818, 0.2753], ["H", 0.9838, 0.9668, 0.914], ["H", 0.189, 0.4078, 0.87], ["H", 0.1757, 0.8308, 0.8392], ["H", 0.3034, 0.8658, 0.8729]]}, "definitions": "The barrier for holes is the channel's valence edge less the insulator's, and that for electrons is the insulator's conduction edge less the channel's. By our own rule, the glass's valence edge passes over one filled level for every 20 anions, which in oxides usually puts it 0.2 to 0.7 eV under the highest, and with nitrogen can put it further. Its conduction edge passes over up to as many empty levels that are spread over fewer than ten atoms.", "run_times": ["r²SCAN and HSE06 on the channel in our DFT code, 2 runs (3 to 12 atoms): 17 to 235 s each on 16 vCPUs (AMD EPYC, Intel Xeon).", "melt, quench and vibrations of the glass with PET-MAD, 6 runs (101 atoms): 1,598 to 2,360 s each on 4 vCPUs (AMD EPYC).", "r²SCAN relaxation of the glass in our DFT code, 6 runs (101 atoms): 128 to 354 s each on 16 vCPUs (AMD EPYC, Intel Xeon).", "levels of the glass in our DFT code, once with HSE06 and twice with dielectric-dependent PBE0, 6 runs (101 atoms): 364 to 923 s each on 16 vCPUs (AMD EPYC, Intel Xeon).", "melt and quench of the film with PET-MAD, 16 runs (156 atoms): 2,751 to 3,419 s each on 4 vCPUs (AMD EPYC).", "relaxation of the sheet on the film with PET-MAD and D3, 16 runs (192 atoms): 539 to 906 s each on 4 vCPUs (AMD EPYC).", "r²SCAN+rVV10 relaxation of the stack in our DFT code, 16 runs (192 atoms): 168 to 335 s each on 16 vCPUs (AMD EPYC, Intel Xeon)."]}